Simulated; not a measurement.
{"formula": "Ag2MgBr4", "space_group": "I-42m", "property": "band gap", "method": {"name": "HSE06, without phonons or spin–orbit coupling, but for the values that name the coupling", "program": "dft", "known_error": "In our tests on 80 compounds of Cu or Ag, HSE06 missed the measured gap by 0.35 eV on average, and was usually too narrow."}, "values": {"band_gap_eV": 3.49, "gap_type": "direct", "valence_top_at": "Γ", "conduction_bottom_at": "Γ", "least_direct_gap_eV": 3.49, "band_gap_with_spin_orbit_eV": 3.43}, "structure": {"cell": {"a": 5.948, "c": 11.828}, "sites": [["Ag", "4d", 0, 0.5, 0.25], ["Mg", "2a", 0, 0, 0], ["Br", "8i", 0.2553, 0.2553, 0.1093]], "relaxed_in": "r²SCAN+rVV10", "starting_structure": "a calculated one, made by putting other elements into a structure from the Materials Project or the Crystallography Open Database and relaxing it with the learned potential PET-OMat"}, "ground_state": {"method": "r²SCAN+rVV10", "program": "dft", "energy_above_hull_meV_per_atom": 87, "band_gap_eV": 2.59, "magnetic_order": "none"}, "notes_on_the_results": {"notes": ["The gap with spin–orbit coupling is HSE06's, less the 0.06 eV that the coupling takes from the gap in r²SCAN on this structure."]}, "run_times": {"this_property": ["HSE06 single point with band energies (7 atoms, 75 k-points, bands at 4 k-points): 30 s on 16 vCPUs (Intel Xeon).", "r²SCAN single point, 2 runs (7 atoms): 11 s (75 k-points) and 14 s (200 k-points) on 4 vCPUs (Intel Xeon).", "r²SCAN single point with band energies, 2 runs (7 atoms, 75 k-points): 9 s (bands at 3 k-points) and 19 s (bands at 49 k-points) on 4 vCPUs (Intel Xeon).", "r²SCAN+SOC single point with band energies (7 atoms, 75 k-points, with a search for the band edges over many further k-points): 28 s on 16 vCPUs (Intel Xeon).", "Together these used 19 vCPU-minutes.", "Of these, the runs added for a study of the band edges with spin–orbit coupling (methods run: r²SCAN, r²SCAN+SOC) used 11 vCPU-minutes.", "A calculation may also rest on runs that weren't added for it."]}}